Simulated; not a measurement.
{"formula": "LaTa3O9", "space_group": "P2_1/m", "property": "electronic permittivity and Born charges", "method": {"name": "HSE06 perturbation theory, with the ions held, on the structure from r²SCAN", "program": "dft", "known_error": "In our tests of HSE06 on 19 crystals without moments, the electronic permittivity was typically 2% from the measured one, and at worst 35% too low."}, "notes": ["The indices and the reflectance, at normal incidence, hold well below the gap and above the vibrations, and the polarisability is by Clausius and Mossotti's relation. A single permittivity is a mean over directions, and the single index and the reflectance follow from the mean electronic permittivity. The principal indices are listed lowest first, and the birefringence is their spread.", "Tensors have x along a and y in the plane of a and b, and a Born tensor is that of the atom at its site's listed position, with a row for each direction of the field. An element's sites are numbered in the structure's order.", "The values leave out spin–orbit coupling.", "The remaining notes are on the crystal's structure and ground state.", "In a wide-gap oxide of Ti, V, Nb, Ta, Mo or W, the gap in r²SCAN is typically 0 to 15% below the measured edge of absorption, by our tests."], "caution": "Some of these results are doubtful; see the notes after them.", "values": {"electronic_permittivity": 4.51, "refractive_index": 2.12, "principal_refractive_indices": [2.056, 2.128, 2.184], "birefringence": 0.128, "reflectance_below_the_gap": 0.129, "electronic_polarisability_Å3_per_formula_unit": 22.0, "electronic_permittivity_tensor": [[4.5, 0, 0.09], [0, 4.77, 0], [0.09, 0, 4.26]], "born_charges_e": [{"site": "La", "mean": 4.3, "tensor": [[5.11, 0, 0.48], [0, 4.27, 0], [0.27, 0, 3.52]]}, {"site": "Ta1", "mean": 8.2, "tensor": [[7.6, -1.21, -0.81], [1.24, 9.12, 0.05], [1.37, 0.09, 7.86]]}, {"site": "Ta2", "mean": 6.72, "tensor": [[6.51, 0.18, 0.43], [-0.96, 7.32, -0.35], [-0.38, -0.11, 6.33]]}, {"site": "O1", "mean": -3.25, "tensor": [[-1.41, 0, 0.17], [0, -6.91, 0], [-0.16, 0, -1.44]]}, {"site": "O2", "mean": -2.92, "tensor": [[-1.74, 0, -0.46], [0, -5.4, 0], [-0.4, 0, -1.62]]}, {"site": "O3", "mean": -2.88, "tensor": [[-1.95, 0, 0.25], [0, -5.36, 0], [0.4, 0, -1.33]]}, {"site": "O4", "mean": -2.94, "tensor": [[-3.76, 0.28, 1.68], [0.41, -1.73, 0.34], [1.52, 0.34, -3.33]]}, {"site": "O5", "mean": -2.72, "tensor": [[-2.9, 0.23, 0.35], [0.18, -2.19, -0.33], [0.66, -0.25, -3.08]]}, {"site": "O6", "mean": -2.78, "tensor": [[-3.65, -0.1, -2.28], [0.01, -1.26, 0.11], [-2.53, 0.05, -3.42]]}]}, "structure": {"cell": {"a": 5.489, "b": 7.6, "c": 8.212, "beta": 92.32}, "sites": [["La", "2e", 0.0332, 0.25, 0.4348], ["Ta", "2a", 0, 0, 0], ["Ta", "4f", 0.4751, 0.0068, 0.6999], ["O", "2e", 0.0785, 0.25, 0.9875], ["O", "2e", 0.3637, 0.25, 0.6641], ["O", "2e", 0.449, 0.25, 0.3121], ["O", "4f", 0.1595, 0.5504, 0.7888], ["O", "4f", 0.27, 0.535, 0.4682], ["O", "4f", 0.3126, 0.5449, 0.1237]], "relaxed_in": "r²SCAN", "starting_structure": "a calculated one from the Alexandria database"}, "ground_state": {"method": "r²SCAN", "program": "dft", "energy_above_hull_meV_per_atom": 0, "magnetic_order": "none"}, "notes_on_the_results": {"notes": ["The structure's stability wasn't tested in HSE06. In r²SCAN a vibration at Γ is imaginary, at 63i cm⁻¹."]}, "run_times": {"this_property": ["HSE06 single point (26 atoms, 12 k-points): 16 s on 16 vCPUs (AMD EPYC).", "HSE06 DFPT permittivity and Born charges with their ground state (26 atoms, 12 k-points, further k-points of its own for the field's response): 2.5 min on 16 vCPUs (AMD EPYC).", "Together these used 44 vCPU-minutes."]}}